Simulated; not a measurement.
{"formula": "SrAu2(SO4)4", "space_group": "C2/c", "property": "spin–orbit splittings at the band edges", "method": {"name": "r²SCAN with spin–orbit coupling", "program": "dft", "known_error": "In our tests on 11 semiconductors with no atom heavier than tellurium, r²SCAN's split-off energies were typically 5% under the measured ones (in Carrier and Wei, arXiv:cond-mat/0403409), while its gaps are usually too narrow, and its spin splittings have had only one test against measurement (Sakano et al., arXiv:1205.3005)."}, "notes": ["The bands, and so the gap, were made self-consistent with spin–orbit coupling, with no atom moved.", "The crystal has an inversion, which with time reversal keeps every level twofold, so no band's spins are split.", "Coordinates of k are in the reciprocal axes of the conventional cell.", "The remaining notes are on the crystal's structure and ground state.", "In our tests on compounds of Rh, Ir, Pd, Pt or Au with oxygen or a halogen, the gap in r²SCAN was typically 30 to 50% narrower than HSE06's, which may itself be too wide."], "values": {"r²SCAN_gap_without_the_coupling_eV": 2.22, "r²SCAN_gap_with_the_coupling_eV": 2.27, "valence_top_at": "Γ", "conduction_bottom_at": "near k = (0.56, 0, −0.28)", "valence_spin_splitting_meV": 0, "valence_spin_splitting_coefficient_α_eV_Å": 0, "conduction_spin_splitting_meV": 0, "conduction_spin_splitting_coefficient_α_eV_Å": 0}, "structure": {"cell": {"a": 9.8, "b": 15.754, "c": 10.566, "beta": 115.29}, "sites": [["Sr", "4e", 0, 0.371, 0.25], ["Au", "4a", 0, 0, 0], ["Au", "4c", 0.25, 0.25, 0], ["S", "8f", 0.0672, 0.1948, 0.5337], ["S", "8f", 0.2056, 0.4436, 1.005], ["O", "8f", 0.0068, 0.1186, 0.4348], ["O", "8f", 0.0365, 0.2116, 0.8944], ["O", "8f", 0.0584, 0.2643, 0.4418], ["O", "8f", 0.1267, 0.0386, 0.9037], ["O", "8f", 0.1404, 0.428, 0.1013], ["O", "8f", 0.1439, 0.4886, 0.4053], ["O", "8f", 0.1928, 0.3653, 0.9143], ["O", "8f", 0.2119, 0.1768, 0.6465]], "relaxed_in": "r²SCAN", "starting_structure": "a calculated one from the Materials Project"}, "ground_state": {"method": "r²SCAN", "program": "dft", "energy_above_hull_meV_per_atom": 0, "magnetic_order": "none"}, "notes_on_the_results": {"notes": ["Without the coupling, neither edge is a threefold level that lies clear of the other bands, so no split-off energy is given."]}, "run_times": {"this_property": ["r²SCAN+SOC single point with band energies (46 atoms, 16 k-points, with a search for the band edges over many further k-points): 79 s on 16 vCPUs (AMD EPYC)."]}}